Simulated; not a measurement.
{"formula": "RbHoP4O12", "space_group": "P2_1/c", "property": "refractive index and optical absorption", "method": {"name": "r²SCAN by independent particles, moved to HSE06's gap, without excitons, local fields, phonons or spin–orbit coupling", "program": "our DFT code", "known_error": "We have no test with 4f electrons held in the core, and in our tests on 54 other crystals with direct gaps over 1.2 eV, it missed the refractive index measured below the gap by 3% on average."}, "notes": ["The 4f electrons of Ho are held in the core, so every transition from or to them is missing, and the real crystal can absorb light below these onsets.", "The onsets share the error of HSE06's gap. In our tests on 19 crystals other than halides to which it gave over 6 eV, HSE06 missed the measured gap, mostly an edge of absorption, by 0.65 eV on average, and was usually too narrow.", "The remaining notes are on the crystal's structure and ground state.", "Ho is calculated as trivalent, with its 4f electrons held in the core, so their moment and levels are left out. Its PAW file is pslibrary's, regenerated with an added f projector that was set by agreement with VASP.", "The gap in r²SCAN is usually too narrow, but the 4f levels that are left out, above all Pr's and Tb's, can really lie inside a wide gap, and make the real one narrower still."], "structure": {"cell": {"a": 10.255, "b": 8.845, "c": 12.734, "beta": 124.32}, "sites": [["Rb", "4e", 0.2348, 0.0639, 0.043], ["Ho", "4e", 0.3158, 0.7277, 0.8174], ["P", "4e", 0.0248, 0.0244, 0.2792], ["P", "4e", 0.1983, 0.611, 0.0241], ["P", "4e", 0.3259, 0.1712, 0.3669], ["P", "4e", 0.3894, 0.0927, 0.742], ["O", "4e", 0.037, 0.5494, 0.9002], ["O", "4e", 0.0725, 0.5864, 0.7182], ["O", "4e", 0.1344, 0.5933, 0.3024], ["O", "4e", 0.1551, 0.1566, 0.3439], ["O", "4e", 0.1627, 0.7129, 0.098], ["O", "4e", 0.2677, 0.0477, 0.5965], ["O", "4e", 0.2793, 0.2096, 0.7552], ["O", "4e", 0.2981, 0.6695, 0.9826], ["O", "4e", 0.3708, 0.0275, 0.3346], ["O", "4e", 0.4249, 0.5411, 0.3248], ["O", "4e", 0.4302, 0.2434, 0.4933], ["O", "4e", 0.4767, 0.6782, 0.7435]], "relaxed_in": "r²SCAN", "starting_structure": "a calculated one from the Materials Project"}, "values": {"refractive_index_at_long_wavelengths": 1.61, "electronic_permittivity": 2.6, "refractive_index_at_589_nm": 1.62, "birefringence_at_long_wavelengths": 0.009, "birefringence_at_589_nm": 0.009, "abbe_number": 81, "onset_of_direct_absorption_at_1_per_μm_eV": 8.33, "onset_above_band_gap_eV": 0.76, "onset_of_direct_absorption_at_10_per_μm_eV": 8.68, "direct_absorption_at_589_nm_per_μm": 0, "efficiency_of_an_ideal_solar_cell_0.5_μm_thick_by_direct_absorption_percent": 0.0}, "ground_state": {"method": "r²SCAN", "program": "our DFT code", "energy_above_hull_meV_per_atom": 0, "magnetic_order_without_4f_moments": "none"}, "notes_on_the_results": {"notes": ["Every transition is moved up by 1.14 eV, which makes the least direct gap 7.59 eV, as in HSE06. That is also its band gap, to within 0.02 eV.", "The transition across r²SCAN's least direct gap, at Γ, is forbidden or nearly so: its Kane energy 2|p|²/m is under 0.01 eV. The first transition at that point whose mean Kane energy is 1 eV or more lies 1.18 eV higher.", "Direct absorption that is under 1 per μm, but can still matter in a thick piece, begins at the least direct gap of 7.59 eV.", "Some polarisation reaches 1 per μm at 8.15 eV, and at 8.43 eV all of them do, a spread of 0.27 eV. The first polarisation lies perpendicular to the bc plane and the last at 13° from c, 80° apart.", "Up to 15 eV, the mean ε₂, smoothed by 0.1 eV, has a peak of 3.3 at 11.0 eV."]}, "run_times": {"this_property": ["Our DFT code, HSE06 single point with band energies (72 atoms, 8 k-points, bands at 5 k-points): 9.8 min on 32 vCPUs (AMD EPYC).", "Our DFT code, r²SCAN single point with independent-particle optics (72 atoms, 24 k-points, 12-point k-mesh for the optics, 465 bands, k·p interpolation between the k-points): 99 s on 16 vCPUs (AMD EPYC).", "Our DFT code, r²SCAN single point with independent-particle optics (72 atoms, 24 k-points, 1 k-point for the optics, 163 empty bands): 58 s on 16 vCPUs (AMD EPYC).", "Together these used 5.9 vCPU-hours."]}}